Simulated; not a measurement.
{"formula": "K2NpSnCl8", "space_group": "P2/m", "property": "relaxed structure and formation energy", "method": {"name": "r²SCAN+rVV10", "program": "dft", "known_error": "On compounds of Pa to Cm in our tests, with or without rVV10, it missed over 50 measured formation enthalpies by 0.07 to 0.08 eV per atom and 147 volumes by 2.2% on average."}, "notes": ["A learned potential took the relaxation's first steps, and DFT finished it. No distortion of lower symmetry was looked for, except any that an order of spins or orbitals brings, so the crystal may be unstable against one.", "In our tests the cohesive energies of Th to Cm missed by up to 1 eV per atom.", "A label such as Cl1 counts that element's sites, in the structure's order.", "The formation energy is relative to bcc K, α-Np, grey Sn and Cl₂ molecules.", "A partly filled 5f shell has several states in r²SCAN, and a calculation can end in one that is up to 0.1 eV per atom above the lowest, with another gap and another ranking of the magnetic orders.", "The moments on neptunium are the spins alone, without the orbital moment, which opposes the spin and is usually as large or larger. The real moments on neptunium, and their order, may be quite different, or they may vanish.", "Neptunium has no stable isotope, so this crystal is radioactive.", "r²SCAN+rVV10 can choose the wrong magnetic order, or give one to a crystal that really has none."], "caution": "Some of these results are doubtful; see the notes after them.", "values": {"formation_energy_eV_per_atom": -1.956, "cohesive_energy_eV_per_atom": 3.68, "band_gap_eV": 0.94, "gap_is_direct": false, "least_direct_gap_eV": 1.0, "density_g_per_cm3": 3.09, "volume_Å3_per_atom": 32.12, "magnetic_order": "ferromagnetic", "kind_of_order_is_decided_in_this_method": false, "net_moment_μB_per_formula_unit": 3.0, "dimensions_of_bonding": 3, "is_polar": false, "nearest_neighbours_Å": {"Np–Cl": 2.59, "Sn–Cl": 2.68, "K–Cl": 2.98}, "neighbours": {"K": "6 Cl (2 at 2.98, 2 at 3.10 and 2 at 3.15 Å) [KCl₆ octahedron, angles 81 to 99°]", "Np": "6 Cl (2 at 2.59 and 4 at 2.63 Å) [NpCl₆ octahedron, angles 84 to 96°]", "Sn": "6 Cl (2 at 2.68 and 4 at 2.95 Å)", "Cl1": "1 Np at 2.59 Å and 2 K at 3.10 Å", "Cl2": "1 Sn at 2.68 Å and 2 K at 2.98 Å", "Cl3": "1 Np at 2.63 Å, 1 Sn at 2.95 Å and 1 K at 3.15 Å"}}, "structure": {"cell": {"a": 6.181, "b": 8.649, "c": 7.212, "beta": 90.63}, "sites": [["K", "2i", 0, 0.2535, 0], ["Np", "1g", 0.5, 0, 0.5], ["Sn", "1h", 0.5, 0.5, 0.5], ["Cl", "2m", 0.2778, 0, 0.1927], ["Cl", "2n", 0.2587, 0.5, 0.1888], ["Cl", "4o", 0.2608, 0.2258, 0.6293]], "relaxed_in": "r²SCAN+rVV10", "before_relaxation": {"source": "a calculated one from the Alexandria database", "space_group": "P2/m", "cell": {"a": 6.804, "b": 8.802, "c": 7.109, "beta": 92.72}, "sites": [["K", "2i", 0, 0.2545, 0], ["Np", "1g", 0.5, 0, 0.5], ["Sn", "1h", 0.5, 0.5, 0.5], ["Cl", "2m", 0.2667, 0, 0.1995], ["Cl", "2n", 0.2475, 0.5, 0.1943], ["Cl", "4o", 0.2951, 0.2236, 0.6425]]}}, "notes_on_the_results": {"notes": ["The lowest orders that were compared lie within 1 meV per magnetic atom of each other, so in this method the crystal would order only below about 10 K, if at all, unless other pairs of spins couple more strongly.", "Through its 6 Cl, Np shares edges with 2 Sn. Through its 6 Cl, Sn shares edges with 2 Np. That count leaves out K.", "No energy above the hull was calculated in this method.", "The magnetic order is undecided, since the lowest states are too close to rank with confidence.", "The band gap is indirect, from the zone-boundary point k = (0.5, 0.5, 0) to the zone-boundary point k = (0, 0, 0.5). Both edges of the gap belong to the majority spin. The least direct gap within one spin lies at the zone-boundary point k = (0.5, 0.5, 0). r²SCAN puts the filled 5f levels of neptunium too high and the empty ones too low, so the real gap may be much wider than r²SCAN's, as it was by 1.5 to 2 eV in our tests of three dioxides. Here k is in the reciprocal axes of the conventional cell.", "The f electrons can settle in several states here, and a plain start needn't reach the lowest. So after a first relaxation and search of the magnetic orders, the DFT code searched for it, on coarse settings and with no symmetry imposed. The r²SCAN+rVV10 structure and order were then found again, starting from that search's orbitals. A lower state may still exist, as in a larger cell. Each search of the orbitals was also tried with a negligible U, of 10⁻⁶ eV, which can change where it ends. The crystal isn't compared with competing phases, since their orbitals weren't searched in that way. The ground state wasn't run with spin–orbit coupling, since such a run can't be started from chosen orbitals here."]}, "run_times": {"relaxation_and_ground_state": ["The learned potential PET-OMat, first guess at the structure, which DFT may not use (12 atoms): 8 s on 4 vCPUs (Intel Xeon).", "r²SCAN+rVV10 single point, 4 runs: from 33 s (12 atoms, 48 k-points, light settings) to 7.1 min (24 atoms, 24 k-points, spin-polarised) on 4 vCPUs, summing to 12 min.", "r²SCAN+rVV10 single point, 24 runs (spin-polarised): from 15 s (12 atoms, 64 k-points, light settings) to 1.8 min (24 atoms, 24 k-points, light settings) on 16 vCPUs, summing to 20 min.", "r²SCAN+rVV10 single point, 18 runs: from 43 s (12 atoms, 24 k-points, spin-polarised) to 8.7 min (24 atoms, 54 k-points, spin-polarised) on 8 vCPUs (Intel Xeon), summing to 37 min.", "r²SCAN+rVV10 relaxation, 4 runs (spin-polarised): from 85 s (12 atoms, 48 k-points, 2 steps) to 7.2 min (24 atoms, 12 k-points, 18 steps) on 16 vCPUs, summing to 19 min.", "r²SCAN+rVV10 relaxation (12 atoms, 48 k-points, spin-polarised, 8 steps): 2.9 min on 8 vCPUs (Intel Xeon).", "r²SCAN+rVV10 search for the lowest filling of the orbitals, 6 runs (spin-polarised, light settings): from 30 s (12 atoms, 8 k-points) to 3.3 min (24 atoms, 6 k-points) on 8 vCPUs (Intel Xeon), summing to 10 min.", "r²SCAN+rVV10 single point with band energies, 3 runs (12 atoms, 108 k-points, spin-polarised): from 2.8 min (bands at 20 k-points) to 7.6 min (bands at 131 k-points) on 4 vCPUs (Intel Xeon), summing to 16 min.", "Together these used 19 vCPU-hours."]}}